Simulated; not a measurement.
{"formula": "MnSe2O5", "space_group": "Pbcn", "property": "dielectric response", "method": {"name": "r²SCAN+U (U = 1.7 eV on Mn) finite displacements for the vibrations and the Born charges, by forces and Berry phases, and HSE06 perturbation theory for the electronic permittivity, at 0 K, in its magnetic order", "program": "dft", "known_error": "In our tests of this method on magnetic insulators in which HSE06 gave a value, most of them with a U, the electronic permittivity was typically 5% from the measured one (12 crystals, whose mean errors reached 10%), and the static one typically 7% (15, many measured at room temperature, whose mean errors reached 21%)."}, "notes": ["Perturbation theory here doesn't take r²SCAN with spin, so the electronic permittivity is HSE06's, on the same structure.", "The indices and the reflectance, at normal incidence, hold well below the gap and above the vibrations, and the polarisability is by Clausius and Mossotti's relation. A single permittivity is a mean over directions, and the single index and the reflectance follow from the mean electronic permittivity. The principal indices are listed lowest first, and the birefringence is their spread.", "Tensors have x along a and y in the plane of a and b, and a Born tensor is that of the atom at its site's listed position, with a row for each direction of the field. An element's sites are numbered in the structure's order.", "The listed frequencies are harmonic, at Γ and transverse, with each degenerate set given once. Stability away from Γ wasn't calculated.", "The remaining notes are on the crystal's structure and ground state.", "In our tests on oxides of divalent Mn or Ni, the gap in r²SCAN with a U was mostly too narrow, by up to 1.8 eV.", "r²SCAN+U can choose the wrong magnetic order, or give one to a crystal that really has none."], "structure": {"cell": {"a": 6.855, "b": 10.656, "c": 6.306}, "sites": [["Mn", "4c", 0, 0.0584, 0.25], ["Se", "8d", 0.1295, 0.3445, 0.0375], ["O", "4c", 0, 0.4288, 0.25], ["O", "8d", 0.1641, 0.0681, 0.546], ["O", "8d", 0.1952, 0.2128, 0.1604]], "relaxed_in": "r²SCAN+U (U = 1.7 eV on Mn)", "starting_structure": "a measured one from the Crystallography Open Database"}, "values": {"static_permittivity": 9.2, "electronic_permittivity": 3.49, "ionic_permittivity": 5.71, "refractive_index": 1.87, "principal_refractive_indices": [1.835, 1.875, 1.896], "birefringence": 0.061, "reflectance_below_the_gap": 0.092, "electronic_polarisability_Å3_per_formula_unit": 12.5, "static_permittivity_tensor": [[11.9, 0, 0], [0, 7.62, 0], [0, 0, 8.07]], "electronic_permittivity_tensor": [[3.59, 0, 0], [0, 3.51, 0], [0, 0, 3.37]], "born_charges_e": [{"site": "Mn", "mean": 2.67, "tensor": [[2.63, 0, 0.1], [0, 2.95, 0], [0.34, 0, 2.44]]}, {"site": "Se", "mean": 2.98, "tensor": [[3.19, -0.4, -1.24], [0.06, 3.03, 0], [-1.09, 0, 2.74]]}, {"site": "O1", "mean": -1.93, "tensor": [[-1.96, 0, 2.39], [0, -1.23, 0], [0.96, 0, -2.6]]}, {"site": "O2", "mean": -1.76, "tensor": [[-2.35, -0.89, -0.02], [-1.16, -1.72, 0.29], [-0.74, -0.22, -1.22]]}, {"site": "O3", "mean": -1.59, "tensor": [[-1.17, 0.13, -0.14], [0.35, -2.16, 0.98], [-0.17, 0.5, -1.44]]}], "infrared_active_frequencies_cm-1": [51, 65, 82, 92, 128, 136, 142, 143, 154, 155, 176, 184, 192, 216, 226, 237, 272, 279, 329, 361, 376, 409, 415, 418, 432, 491, 501, 542, 725, 728, 732, 819, 835, 854], "permittivity_that_each_adds": [0.05, 0.31, 0.89, 0.0, 0.08, 0.09, 0.29, 0.0, 0.0, 0.23, 0.01, 0.29, 0.0, 0.01, 0.42, 0.61, 0.01, 0.07, 0.0, 0.47, 0.3, 0.02, 0.32, 0.02, 0.0, 0.46, 0.09, 0.16, 0.26, 0.01, 0.12, 0.04, 0.01, 0.06], "other_optical_frequencies_cm-1": [41, 59, 80, 86, 96, 105, 105, 107, 107, 117, 120, 132, 137, 146, 149, 156, 158, 158, 173, 184, 186, 192, 194, 198, 217, 226, 228, 232, 251, 270, 282, 297, 308, 314, 354, 368, 369, 370, 389, 424, 430, 430, 432, 435, 498, 499, 509, 514, 532, 741, 767, 767, 771, 817, 820, 825, 840, 841, 894], "highest_polar_longitudinal_frequency_cm-1": 898}, "ground_state": {"method": "r²SCAN+U", "program": "dft", "energy_above_hull_meV_per_atom": 0, "magnetic_order": "antiferromagnetic"}, "notes_on_the_results": {"notes": ["Of the 5.71 that the ions add to the mean permittivity, 0.89 comes from the vibration at 82 cm⁻¹ (kinetic energy 52% Se, 28% O and 20% Mn), 0.61 from that at 237 cm⁻¹ (45% Mn, 32% O and 24% Se) and 0.47 from that at 361 cm⁻¹ (85% O and 14% Se). The lowest vibration that adds 0.1 or more is at 65 cm⁻¹ (59% Se, 23% O and 18% Mn), and adds 0.31. The polar vibrations' mean frequency, weighted by what each adds and taken over inverse squares, is 142 cm⁻¹. That leaves out those under 65 cm⁻¹, which together add only 0.05.", "The lowest optical vibration's kinetic energy is 61% Se and 30% O, and the highest one's 83% O and 17% Se.", "The structure's symmetry forbids piezoelectricity.", "For comparison, the crystal was relaxed again and calculated wholly in PBEsol, with a U of 3.9 eV on Mn. Its volume there is 0.1% smaller. Its gap on the k-mesh is then 2.50 eV. That gives a mean electronic permittivity of 4.03 and a static one of 11.0, with the lowest vibration at 37 cm⁻¹. That relaxation, and any run in PBEsol with phonons or Berry phases, count in this record's times, but not in its values."]}, "run_times": {"this_property": ["r²SCAN+U finite-difference Γ-point phonons with their ground state (32 atoms, 36 k-points, spin-polarised): 14 min on 16 vCPUs (AMD EPYC).", "r²SCAN+U single point with Berry-phase polarisation, 25 runs (32 atoms, 75 k-points, spin-polarised): 20 s to 2.4 min each on 16 vCPUs, summing to 30 min.", "HSE06 single point (32 atoms, 12 k-points, spin-polarised): 41 s on 16 vCPUs (AMD EPYC).", "HSE06 DFPT permittivity and Born charges with their ground state (32 atoms, 12 k-points, further k-points of its own for the field's response, spin-polarised): 17 min on 32 vCPUs (Intel Xeon).", "PBEsol+U single point (32 atoms, 24 k-points, spin-polarised): 30 s on 4 vCPUs (AMD EPYC).", "PBEsol+U single point (32 atoms, 90 k-points, spin-polarised): 26 s on 16 vCPUs (AMD EPYC).", "PBEsol+U relaxation (32 atoms, 24 k-points, spin-polarised, 7 steps): 22 s on 16 vCPUs (AMD EPYC).", "PBEsol+U single point with band energies, 3 runs (32 atoms, 90 k-points, spin-polarised): from 45 s (bands at 50 k-points) to 61 s (bands at 61 k-points) on 16 vCPUs (AMD EPYC), summing to 2.6 min.", "PBEsol+U DFPT Γ-point phonons, permittivity and Born charges with their ground state (32 atoms, 36 k-points, further k-points of its own for the field's response, spin-polarised): 7.2 min on 16 vCPUs (Intel Xeon).", "Together these used 24 vCPU-hours."]}}